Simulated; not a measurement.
{"property": "XPS core-level shifts at a defect", "host": "zinc-blende GaP", "formula": "GaP", "space_group": "F-43m", "defect": "Si on a site of Ga next to an interstitial H", "symbol": "Si_Ga–H_i(0)", "charge": 0, "series": ["Core-level shifts of Si in zinc-blende GaP", "Core-level shifts of the host's atoms around a guest on a site of Ga next to an interstitial H in zinc-blende GaP"], "method": "Every value is calculated by DFT, and not measured, in the plane-wave PAW program VASP 6.6.1. The cell has 216 sites, on a lattice from r²SCAN in our DFT code, with one mean-value k-point, a cutoff of 410 eV, a finer grid for the density than usual and the PAW files Ga_GW, H, P_GW and Si_GW. The start is the lowest state of this charge in an earlier search of many sites, shapes and spins, in r²SCAN and HSE06. Its relaxation is in the meta-GGA r²SCAN, as a closed shell. That state's bonds, charges and core levels are used to choose at most three atoms, within 5.5 Å of the defect. On that structure, r²SCAN, the screened hybrid HSE06 and the GGA PBEsol give each one's binding energy as the difference of two total energies (ΔSCF), without and with a whole core hole. Its electron leaves the cell, the valence electrons relax, and the atoms and the other core electrons are held. The hole has no spin, and there is no spin–orbit coupling. Such an energy holds a constant of the PAW file, so only its shift is given, from a reference in the same supercell. Our own code aligns each cell with the perfect one by its far atoms' core levels, and takes out the potential of a charged defect's images, as Kumagai and Oba's point charges (Phys. Rev. B 89, 195205) in the crystal's calculated static permittivity. Bader charges are from critic2, with the smooth valence density summed in the whole density's basins, so they can differ from all-electron ones. The warm-ups start from neutral atoms' density, which in a charged cell draws a harmless warning from VASP's mixer (BRMIX).", "definitions": "A positive shift is to a higher binding energy. It's that between two peaks of one sample, with one Fermi level, in the limit of few defects. A defect that moves the Fermi level also moves all the peaks together, which isn't counted. A charged defect's own potential is counted, with no screening by free carriers or by a nearby defect of the other sign. The initial-state part is from the Kohn–Sham core level in the ground state, and the screening part is the rest, which is negative where the electrons screen the hole better than at the reference. The final state is the one that an SCF with a closed shell reached, and there are no satellites, widths or intensities. Few atoms lie beside a dilute defect, so a shift doesn't show that its peak could be seen. A small v is a vacancy.", "lab_check": "This method missed its lab check, whose mark was a mean miss of 25%. On 36 shifts of a host's atom with one or two known bonds changed, r²SCAN's mean miss was 0.63 eV, or 56% of the measured shifts' mean size (59% in HSE06 and 52% in PBEsol). Of the 34 that were measured at 0.3 eV or more, it gave 33 the right sign and 1 almost no shift, but it gave the smaller shift of Si–H in silicon the wrong sign. All are lines of O, C, Si, Ge or As, so no metal's line was checked, and none was measured at a lone defect in a bulk crystal. They are of the same bond at a surface, at an interface or in a film, where its strain, screening and charge differ. Our shift was too large in 13 of the 14 where our defect was charged (mostly O–H), and too small in 15 of the 22 where it was neutral. On 6 shifts between two forms of a guest, mostly in heavily doped or implanted samples, r²SCAN's mean miss was 2.55 eV (89%), with every sign right. Most of that miss is from two shifts in SiO₂ between forms of opposite charge, which it made about 2.5 times too large.", "known_error": "In our tests in r²SCAN, a cell about twice as large moved 35 shifts at 16 charged defects by a mean 0.02 eV (1.5% of their mean size) and at most 0.08, and 12 shifts at 6 neutral ones by a mean 0.04 eV (6%) and at most 0.15, at a deep defect in silicon. A cutoff of 600 eV with harder PAW files for the light elements moved 20 shifts by a mean 0.01 eV (0.7%). Like atoms' core levels in the perfect cells differ by up to 0.04 eV, and mostly by under 0.01, so a shift of under 0.1 eV means little. Searching 61 defects again, with three times the random moves, found a lower state at 7 of their 183 stable charges (4%).", "notes": ["H has no core level.", "With one k-point, atoms that should be alike beside a deep defect in silicon can differ in their places and shifts, and the most shifted of them is the one given. This host has shown the same error.", "In our tests on a few gas molecules, the frozen core of this PAW file for Si made Si 2p shifts about 10% larger than all-electron ΔSCF's in PySCF with bonds to F or Cl, and about 20% with bonds to O.", "In our tests on a few gas molecules, the frozen core of this PAW file for P made P 2p shifts about 8% larger than all-electron ΔSCF's in PySCF."], "lines": [{"line": "Si 2p", "atom": "Si1", "which": "the defect's own Si", "neighbours_in_r²SCAN": "1 H at 1.54 Å and 4 P at 2.28 to 2.61 Å", "Bader_charge_in_r²SCAN_e": 2.05, "against": "the line of Si_Ga(+1) in the same crystal", "shift_eV": {"r²SCAN": -0.84, "HSE06": -0.83, "PBEsol": -0.81}, "agreement_between_methods": "The three methods agree on the sign. They span 0.03 eV, or 4% of their mean size.", "parts_in_r²SCAN_eV": {"initial_state": -0.87, "screening": 0.03}, "alignment_and_images_included_in_r²SCAN_eV": -0.21, "reference_sites_in_r²SCAN": [{"neighbours": "4 P at 2.28 Å", "Bader_charge_e": 1.95}]}, {"line": "P 2p", "atom": "P3", "which": "the P whose bonds the defect changes most, or one of several such, which is on or near a site of its own, 2.3 Å from the nearest part of the defect", "neighbours_in_r²SCAN": "1 Si at 2.28 Å and 3 Ga at 2.37 to 2.38 Å", "Bader_charge_in_r²SCAN_e": -1.0, "against": "the line of P in the perfect crystal", "shift_eV": {"r²SCAN": 0.14, "HSE06": 0.15, "PBEsol": 0.13}, "agreement_between_methods": "The three methods agree on the sign. They span 0.02 eV, or 14% of their mean size.", "parts_in_r²SCAN_eV": {"initial_state": 0.15, "screening": -0.01}, "alignment_and_images_included_in_r²SCAN_eV": 0.0, "reference_sites_in_r²SCAN": [{"neighbours": "4 Ga at 2.36 Å", "Bader_charge_e": -0.8}]}], "structure_in_r²SCAN": {"shape": "One Si lies 0.51 Å from a 4-fold site of Ga, with 1 H at 1.54 Å and 4 P at 2.28 to 2.61 Å. One H lies between the sites, with 1 Si at 1.54 Å, 3 Ga at 2.48 Å and 6 P at 2.61 to 2.91 Å. Those two atoms are 1.54 Å apart.", "largest_force_eV_per_Å": 0.02, "triplet_above_the_closed_shell_at_this_structure_and_k_point_eV": 2.15, "nearest_and_most_shifted_atoms": {"columns": "atom, x, y and z (Å from the defect's middle), Bader charge (e), and initial-state shift (eV; Ga 2p, P 2p and Si 2p) from its own site in the perfect crystal, or for one of the defect's own atoms from its reference. The initial-state shifts of Ga are rough here, with the d shell frozen, which has moved them by up to 0.6 eV, or more than their size", "rows": ["Si1 -0.445 0.445 -0.445 +2.05 -0.87", "H2 0.445 -0.445 0.445 -0.67 –", "P3 -2.156 -0.626 0.626 -1.00 +0.15", "P4 0.626 2.156 0.626 -1.00 +0.15", "P5 0.626 -0.626 -2.156 -1.00 +0.15", "Ga6 1.981 0.752 1.981 +0.82 -0.01", "Ga7 -0.752 -1.981 1.981 +0.82 -0.01", "Ga8 1.981 -1.981 -0.752 +0.82 -0.01", "P9 -1.950 1.950 -1.950 -0.83 -0.08", "P10 0.615 -0.615 3.346 -0.79 -0.01", "P11 3.346 -0.615 0.615 -0.79 -0.01", "P12 0.615 -3.346 0.615 -0.79 -0.01", "Ga13 -0.770 -1.990 -3.497 +0.80 +0.04", "Ga14 1.991 0.770 -3.497 +0.80 +0.04", "Ga15 -3.497 0.770 1.990 +0.80 +0.04", "Ga16 -0.770 3.497 1.990 +0.80 +0.04", "P17 3.356 2.104 3.356 -0.80 -0.04", "P18 -2.104 -3.356 3.356 -0.80 -0.04", "P19 3.356 -3.356 -2.104 -0.80 -0.04"]}, "references": {"Si_Ga(+1)": "One Si lies on a 4-fold site of Ga, with 4 P at 2.28 Å."}, "primitive_cell_Å": ["2.7260 -2.7260 0.0000", "-2.7260 0.0000 -2.7260", "2.7260 2.7260 0.0000"], "supercell_matrix": [[-3, -6, -3], [-3, 0, 3], [-3, 0, -3]], "nearest_image_Å": 16.4}, "run_times": ["r²SCAN relaxation in VASP, with core levels and a triplet's single point, 2 runs (216 to 217 atoms): 640 to 991 s each on 16 vCPUs (AMD EPYC).", "r²SCAN relaxation of the perfect cell in VASP, with core levels (216 atoms): 505 s on 16 vCPUs (AMD EPYC).", "r²SCAN single point in VASP, and its Bader charges in critic2, 3 runs (216 to 217 atoms): 782 to 892 s each on 16 vCPUs (AMD EPYC).", "r²SCAN single points without a core hole and with each, in VASP, from a semilocal warm-up, 3 runs (216 to 217 atoms): 912 to 1,197 s each on 16 vCPUs (AMD EPYC, Intel Xeon).", "HSE06 single point without a core hole, in VASP, from a semilocal warm-up, 3 runs (216 to 217 atoms): 1,458 to 2,144 s each on 16 vCPUs (AMD EPYC).", "HSE06 single point with a core hole, in VASP, from a semilocal warm-up, 4 runs (216 to 217 atoms): 1,228 to 2,580 s each on 16 vCPUs (AMD EPYC, Intel Xeon).", "PBEsol single points without a core hole and with each, in VASP, from a semilocal warm-up, 3 runs (216 to 217 atoms): 544 to 850 s each on 16 vCPUs (AMD EPYC).", "PBEsol single point without a core hole, in VASP, from a semilocal warm-up (216 atoms): 176 s on 16 vCPUs (Intel Xeon)."]}